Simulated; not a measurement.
{"formula": "Fe3Co4", "space_group": "R-3m", "property": "orbital make-up of the electronic states", "method": {"name": "r²SCAN, with Löwdin's projections of the states", "program": "our DFT code", "known_error": "In our tests on 61 crystals, our DFT code and VASP agreed within 0.05 eV on a centre and 1 point on a share nine times in ten, but another choice of orbitals often changes a share by 10 to 60% of itself, and typically moves a centre by 0.1 eV, or by 0.3 for an early metal's d and 0.7 for a metal's p."}, "notes": ["Our DFT code projects the states on free atoms' orbitals, made orthogonal by Löwdin's method, and our own script averages over energy, so counts and shares are approximate.", "A shell's centre is the mean energy of the middle 80% of its filled states, over all its element's atoms, and its marks are the means around their 10% and 90% points. Its count includes its share of the bonds, so a formally empty shell has one too.", "Energies are from the Fermi level, and states are counted down to −12 eV. A shell may have gaps between its marks, so its centre is a mean and needn't be a level. Weight in a distant band can pull a mark far out, and the centre too.", "Densities of states are of both spins, and are converged to about 5%, except beside narrow peaks and in dips. Those at the Fermi level are averaged over about 0.1 eV, so beside a steep edge they take in its tail.", "The rest of the states lies in shells that aren't named, such as most elements' outer s, or in no orbital, as between the atoms. Most metals' empty p shells aren't projected on, so their neighbours' counts and shares take in part of that weight.", "The remaining notes are on the crystal's structure and ground state.", "r²SCAN puts the magnetic metals Cr, Fe and Co too low in energy beside many of their compounds, so one that has been made can seem unstable, most of all where that element is among its competing phases.", "r²SCAN can give a metal moments that are too large, or that the real one lacks, and can choose the wrong order."], "caution": "The crystal's structure or ground state is in some doubt; see the notes after the results.", "values": {"filled_shells": {"Fe 3d": {"electrons_per_atom": 6.7, "centre_eV": -3.31, "lower_mark_eV": -5.4, "upper_mark_eV": -1.6}, "Co 3d": {"electrons_per_atom": 7.8, "centre_eV": -2.97, "lower_mark_eV": -5.1, "upper_mark_eV": -1.4}}, "states_at_the_fermi_level_per_eV_per_atom": 0.46, "mean_states_per_eV_per_atom_in_ranges_from_the_fermi_level": {"−1.5 to 0 eV": 0.53, "−0.3 to 0 eV": 0.44, "0 to 0.3 eV": 0.49, "0 to 1.5 eV": 1.02}, "shares_at_the_fermi_level_percent": {"Co 3d": 56, "Fe 3d": 25, "the rest": 19}, "states_at_the_fermi_level_per_eV_per_atom_of_its_element": {"Fe 3d": 0.27, "Co 3d": 0.45}}, "structure": {"cell": {"a": 4, "c": 17.171}, "sites": [["Fe", "3a", 0, 0, 0], ["Fe", "6c", 0, 0, 0.428], ["Co", "6c", 0, 0, 0.1418], ["Co", "6c", 0, 0, 0.2858]], "relaxed_in": "r²SCAN", "starting_structure": "a calculated one from the Alexandria database"}, "ground_state": {"method": "r²SCAN", "program": "our DFT code", "energy_above_hull_meV_per_atom": 21, "magnetic_order": "ferromagnetic"}, "notes_on_the_results": {"notes": ["Within 1.5 eV of the Fermi level the density of states, per eV and atom and averaged over about 0.1 eV, is highest (1.98) at +1.45 eV. Within 1.5 eV of the Fermi level it is lowest (0.33) at −0.75 eV.", "The remaining notes are on the crystal's structure and ground state.", "Another structure of this formula, one from Alexandria in space group I4/mmm, lies 21 meV per atom below the crystal."]}, "run_times": {"this_property": ["Our DFT code, r²SCAN single point with density of states (7 atoms, 11×11×11 k-mesh, 19×19×19 k-mesh for the density of states, spin-polarised): 51 s on 16 vCPUs (AMD EPYC)."]}}